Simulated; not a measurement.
{"formula": "Gd(SO4)Cl", "space_group": "P2_1/c", "property": "altermagnetism and spin splitting", "method": {"name": "r²SCAN", "program": "dft", "known_error": "Its classing of a given order agreed with a second analysis for all 137 antiferromagnets in our tests, and r²SCAN overstated the largest splitting by 40% in the one metal that we set against photoemission (Yang et al., arXiv:2405.12575)."}, "notes": ["These values belong to the calculated collinear order, which may well not be the real one, and another order would have others.", "In the calculated order, spins are opposed in all of the Gd–Gd pairs at 3.96 Å and in none at 4.67 Å. The real crystal's pattern can be another.", "A mean splitting is over a k-mesh with points where symmetry allows no splitting, which in our tests made it typically 5% too low, and can hide most of a small one.", "The remaining notes are on the crystal's structure and ground state.", "The gap in r²SCAN is typically 20 to 30% too narrow, by our tests.", "r²SCAN can choose the wrong magnetic order, or give one to a crystal that really has none."], "caution": "Some of these results are doubtful; see the notes after them.", "structure": {"cell": {"a": 9.469, "b": 6.579, "c": 6.811, "beta": 104.99}, "sites": [["Gd", "4e", 0.2363, 0.0967, 0.1737], ["S", "4e", 0.3571, 0.5597, 0.2089], ["Cl", "4e", 0.0302, 0.1367, 0.8058], ["O", "4e", 0.2796, 0.0721, 0.5323], ["O", "4e", 0.281, 0.7458, 0.6961], ["O", "4e", 0.3462, 0.0579, 0.889], ["O", "4e", 0.4919, 0.0896, 0.2972]], "relaxed_in": "r²SCAN", "starting_structure": "a calculated one from the Materials Project"}, "values": {"is_altermagnet": true, "largest_spin_moment_within_a_sphere_μB": 6.87, "wave_type": "d", "mean_splitting_in_the_top_1_eV_of_filled_states_eV": 0.004, "mean_splitting_in_the_bottom_1_eV_of_empty_states_eV": 0.001, "largest_splitting_in_those_filled_states_eV": 0.026, "is_clearly_below_other_sorts_of_order": false, "best_other_order_less_best_altermagnet_meV_per_magnetic_atom": 0.0}, "ground_state": {"method": "r²SCAN", "program": "dft", "energy_above_hull_meV_per_atom": 0, "magnetic_order": "antiferromagnetic", "kind_of_order_is_decided_in_this_method": false}, "notes_on_the_results": {"notes": ["It is an altermagnet, of d-wave type. No translation or inversion takes one spin's atoms to the other's, but a twofold screw rotation does. So the two spins' bands are split, with a sign that changes across two surfaces through Γ. Of the orders that were searched, the best that isn't an altermagnet lies within 0.5 meV per Gd of it, which is too close to rank. That compares the best order of each sort on the structure and k-points of the search's rougher runs, and so leaves out what each gains by relaxing. An order that alternates from cell to cell is no altermagnet. For each of the 7 distinct ways to double the cell, the one that is most like this order was also run, with no atom moved from this order's own relaxed structure. The lowest of those, which alternates across the (100) planes, lies within 0.5 meV per Gd of it, which is too close to rank. The energy that is given for the best other order counts the lowest of the doubled cells too.", "The splittings leave out spin–orbit coupling, and are between each band and the same band of the other spin at its k-point. The largest splitting found in the top 1 eV of the filled states is 0.026 eV, between −0.95 and −0.93 eV from the valence top, at a point near k = (0.2, 0.4, 0.03). Bands are paired in order of energy, which understates a splitting where they cross. Here k is in the reciprocal axes of the conventional cell.", "The remaining notes are on the crystal's structure and ground state.", "The magnetic order is undecided, since the lowest states are too close to rank with confidence.", "The gap depends on the order: in r²SCAN and on the same k-points, another state, with a net moment of 3.5 μB per formula unit, has a gap that is 0.05 eV narrower."]}, "run_times": {"this_property": ["r²SCAN single point, 8 runs (spin-polarised): from 33 s (28 atoms, 64 k-points) to 55 s (56 atoms, 32 k-points) on 16 vCPUs (AMD EPYC), summing to 6.0 min."]}}